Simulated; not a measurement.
{"formula": "CaIrAs", "space_group": "P2_13", "property": "electric field gradients and quadrupole couplings", "method": {"name": "r²SCAN", "program": "dft", "known_error": "These runs use's own PAW data, which differ from the ground state's."}, "notes": ["The gradients are for atoms at rest. Vzz is the tensor's principal value of largest size. A coupling is the size of eQVzz/h, for the isotope's tabulated quadrupole moment Q (Stone, IAEA, INDC(NDS)-0833, 2021).", "Spin–orbit coupling is left out, which can move the gradients at and beside Ir. In our tests it moved some heavy elements' by next to nothing, and Bi's in Bi₂Se₃ by over half."], "caution": "Some of these results are doubtful; see the notes after them.", "structure": {"cell": {"a": 6.38}, "sites": [["Ca", "4a", 0.1131, 0.1131, 0.1131], ["Ir", "4a", 0.4246, 0.4246, 0.4246], ["As", "4a", 0.8247, 0.8247, 0.8247]], "relaxed_in": "r²SCAN", "starting_structure": "a calculated one from the Alexandria database"}, "values": {"sites": {"Ca": {"Vzz_1e21_V_per_m2": 1.24, "asymmetry": 0.0, "isotope": "43Ca", "quadrupole_coupling_size_MHz": 1.22, "highest_NQR_line_MHz": 0.262}, "Ir": {"Vzz_1e21_V_per_m2": 22.1, "asymmetry": 0.0, "Vzz_axis": "along ⟨111⟩", "isotope": "191Ir", "quadrupole_coupling_size_MHz": 437, "highest_NQR_line_MHz": 218}, "As": {"Vzz_1e21_V_per_m2": 7.22, "asymmetry": 0.0, "isotope": "75As", "quadrupole_coupling_size_MHz": 54.3, "highest_NQR_line_MHz": 27.1}}}, "ground_state": {"method": "r²SCAN", "program": "dft", "energy_above_hull_meV_per_atom": 34, "magnetic_order": "none"}, "notes_on_the_results": {"notes": ["Among the atoms of Ir, Vzz lies along 4 different directions.", "By Löwdin's projections in the DFT code, Ir's d orbitals hold 8.23 electrons, and dxy + dx²−y² − (dxz + dyz)/2 − dz² is −0.39, with z along the axis of Vzz. These counts move charge from anions to cations, so they compare only between sites with like neighbours, and to about 0.03 electron. A positive imbalance makes Vzz more positive, but uneven p orbitals, which aren't counted, often outweigh it.", "The gradient at Ir is less sure than the known error says.", "At Ca and As, a coarser mesh of k-points may change the gradient by up to a quarter, or by 0.04 × 10²¹ V/m² where it is small."]}, "run_times": {"this_property": ["r²SCAN single point with electric field gradients (12 atoms, 686 k-points): 64 s on 4 vCPUs (Intel Xeon).", "r²SCAN single point with electric field gradients on a coarser k-mesh as a check (12 atoms, 432 k-points): 30 s on 4 vCPUs (Intel Xeon).", "r²SCAN single point (12 atoms, 432 k-points): 53 s on 4 vCPUs (Intel Xeon).", "Together these used 9.8 vCPU-minutes."]}}